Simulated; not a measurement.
{"formula": "SrPb2S3", "space_group": "Immm", "property": "orbital make-up of the electronic states", "method": {"name": "r²SCAN+rVV10, with Löwdin's projections of the states", "program": "our DFT code", "known_error": "In our tests on 61 crystals, our DFT code and VASP agreed within 0.05 eV on a centre and 1 point on a share nine times in ten, but another choice of orbitals often changes a share by 10 to 60% of itself, and typically moves a centre by 0.1 eV, or by 0.3 for an early metal's d and 0.7 for a metal's p."}, "notes": ["Our DFT code projects the states on free atoms' orbitals, made orthogonal by Löwdin's method, and our own script averages over energy, so counts and shares are approximate.", "A shell's centre is the mean energy of the middle 80% of its filled states, over all its element's atoms, and its marks are the means around their 10% and 90% points. Its count includes its share of the bonds, so a formally empty shell has one too.", "Energies are from the valence-band top, and states are counted down to −17 eV. A shell may have gaps between its marks, so its centre is a mean and needn't be a level. Weight in a distant band can pull a mark far out, and the centre too.", "The shares of the highest filled and the lowest empty state are means over any states that are degenerate with them. Those within 0.3 eV can differ, since a flatter band nearby can outweigh that state.", "The rest of the states lies in shells that aren't named, such as most elements' outer s, or in no orbital, as between the atoms. Most metals' empty p shells aren't projected on, so their neighbours' counts and shares take in part of that weight.", "The empty d shell of Sr is projected on for the shares, and not for the counts.", "The d shell of Sr is wide enough to take in part of the neighbours' states, so its weight in the filled states can be too high.", "These states are calculated without spin–orbit coupling, which would split Pb 6p.", "The remaining notes are on the crystal's structure and ground state.", "Without spin–orbit coupling, the gap in r²SCAN+rVV10 of a compound of Pb, Bi or Po can be far wider than the real one, as it is in PbTe and Bi₂Te₃.", "With spin–orbit coupling a gap in r²SCAN+rVV10 is usually too narrow, so it needn't be nearer the real one than the gap without."], "structure": {"cell": {"a": 4.223, "b": 5.963, "c": 12.685}, "sites": [["Sr", "2a", 0, 0, 0], ["Pb", "4i", 0, 0, 0.3332], ["S", "2d", 0.5, 0, 0.5], ["S", "4j", 0.5, 0, 0.1661]], "relaxed_in": "r²SCAN+rVV10", "starting_structure": "a calculated one from the Alexandria database"}, "values": {"filled_shells": {"Pb 6s": {"electrons_per_atom": 1.9, "centre_eV": -7.01, "lower_mark_eV": -9.4, "upper_mark_eV": -1.1}, "Pb 6p": {"electrons_per_atom": 1.5, "centre_eV": null, "lower_mark_eV": null, "upper_mark_eV": -1.7}, "S 3p": {"electrons_per_atom": 4.9, "centre_eV": -2.21, "lower_mark_eV": -4.4, "upper_mark_eV": -0.9}}, "shares_within_0.3_eV_of_the_valence_band_top_percent": {"S 3p": 62, "Pb 6s": 26, "Sr 4d": 7, "Pb 6p": 3, "the rest": 2}, "shares_within_0.3_eV_of_the_conduction_band_bottom_percent": {"Pb 6p": 70, "S 3p": 8, "Sr 4d": 2, "Pb 6s": 1, "the rest": 20}, "shares_of_the_highest_filled_state_percent": {"S 3p": 63, "Pb 6s": 27, "Sr 4d": 6, "Pb 6p": 2, "the rest": 2}, "shares_of_the_lowest_empty_state_percent": {"Pb 6p": 75, "S 3p": 5, "the rest": 20}}, "ground_state": {"method": "r²SCAN+rVV10", "program": "our DFT code", "energy_above_hull_meV_per_atom": 9, "magnetic_order": "none"}, "notes_on_the_results": {"notes": ["Part of Pb 6p lies far down, among the s bands, which pull its lower mark down to −12.2 eV, and can pull its centre too, which comes out at −4.11 eV, so neither is given as a value."]}, "run_times": {"this_property": ["Our DFT code, r²SCAN+rVV10 single point with density of states, 2 runs (6 atoms, 6×6×6 k-mesh, 14×14×14 k-mesh for the density of states): 13 to 14 s each on 16 vCPUs (Intel Xeon).", "Of these, the runs added for the analysis of the shells (methods run: r²SCAN+rVV10) used 3.5 vCPU-minutes.", "Of these, the runs added for the analysis of the band edges (methods run: r²SCAN+rVV10) used 3.7 vCPU-minutes.", "A calculation may also rest on runs that weren't added for it."]}}